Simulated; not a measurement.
{"formula": "Na5TcO6", "space_group": "C2/m", "property": "Bader charges", "method": {"name": "r²SCAN, with Bader's analysis of the density", "program": "our DFT code", "known_error": "In our tests on over 100 crystals, our DFT code's and VASP's mean charges of an element differed by 0.01 e in the median, and by about 0.3 e at most, in perchlorates, where our DFT code's match a calculation with all the electrons."}, "notes": ["A Bader charge is not an oxidation state: in a salt it's usually smaller, and in an alloy it also counts how the atoms share the space.", "Our own script averages the atoms' charges, and gives any maximum of the density on a bond between two like atoms of a non-metal or metalloid to those atoms.", "The remaining notes are on the crystal's structure and ground state.", "The gap in r²SCAN is typically 20 to 30% too narrow, by our tests."], "structure": {"cell": {"a": 5.623, "b": 9.654, "c": 5.55, "beta": 110.57}, "sites": [["Na", "2a", 0, 0, 0], ["Na", "4g", 0, 0.3273, 0], ["Na", "4h", 0, 0.1666, 0.5], ["Tc", "2d", 0, 0.5, 0.5], ["O", "4i", 0.2966, 0, 0.7049], ["O", "8j", 0.2095, 0.361, 0.714]], "relaxed_in": "r²SCAN", "starting_structure": "a calculated one from the Alexandria database"}, "values": {"mean_charges_e": {"Na": 0.87, "Tc": 2.72, "O": -1.18}, "mean_basin_volumes_Å3": {"Na": 7.9, "Tc": 8.5, "O": 15.5}}, "ground_state": {"method": "r²SCAN", "program": "our DFT code", "energy_above_hull_meV_per_atom": 0, "magnetic_order": "none"}, "run_times": {"this_property": ["Our DFT code, r²SCAN single point with Bader charges (12 atoms, 288 k-points): 18 s on 4 vCPUs (AMD EPYC)."]}}